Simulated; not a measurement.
{"formula": "Na3MoO3N", "space_group": "Pmn2_1", "property": "electric field gradients and quadrupole couplings", "method": {"name": "r²SCAN", "program": "dft", "known_error": "In our tests on 74 crystals, 83 quadrupole couplings of various elements lay typically 10% from the measured ones, and within 25% four times in five, though small ones can be far off."}, "notes": ["The gradients are for atoms at rest. Vzz is the tensor's principal value of largest size. A coupling is the size of eQVzz/h, for the isotope's tabulated quadrupole moment Q (Stone, IAEA, INDC(NDS)-0833, 2021). A site's number counts its element's sites in the structure's order.", "The remaining notes are on the crystal's structure and ground state.", "In a wide-gap oxide of Ti, V, Nb, Ta, Mo or W, the gap in r²SCAN is typically 0 to 15% below the measured edge of absorption, by our tests."], "caution": "Some of these results are doubtful; see the notes after them.", "values": {"sites": {"Na1": {"Vzz_1e21_V_per_m2": -0.53, "asymmetry": 0.88, "Vzz_axis": "along a", "isotope": "23Na", "quadrupole_coupling_size_MHz": 1.34, "highest_NQR_line_MHz": 0.748}, "Na2": {"Vzz_1e21_V_per_m2": -0.38, "asymmetry": 0.81, "Vzz_axis": "at 59° to its shortest bond (to O)", "isotope": "23Na", "quadrupole_coupling_size_MHz": 0.965, "highest_NQR_line_MHz": 0.533}, "Mo": {"Vzz_1e21_V_per_m2": 1.89, "asymmetry": 0.0, "isotope": "95Mo", "quadrupole_coupling_size_MHz": 1.01, "highest_NQR_line_MHz": 0.302}, "O1": {"Vzz_1e21_V_per_m2": -3.19, "asymmetry": 0.69, "isotope": "17O", "quadrupole_coupling_size_MHz": 1.97, "highest_NQR_line_MHz": 0.549}, "O2": {"Vzz_1e21_V_per_m2": -3.56, "asymmetry": 0.48, "isotope": "17O", "quadrupole_coupling_size_MHz": 2.21, "highest_NQR_line_MHz": 0.636}, "N": {"Vzz_1e21_V_per_m2": -2.19, "asymmetry": 0.18, "isotope": "14N", "quadrupole_coupling_size_MHz": 1.08, "highest_NQR_line_MHz": 0.859}}}, "structure": {"cell": {"a": 7.281, "b": 6.204, "c": 5.554}, "sites": [["Na", "2a", 0, 0.1697, 0], ["Na", "4b", 0.2433, 0.329, 0.4977], ["Mo", "2a", 0, 0.8282, 0.4869], ["O", "2a", 0, 0.1101, 0.585], ["O", "4b", 0.208, 0.6875, 0.5868], ["N", "2a", 0, 0.8251, 0.1758]], "relaxed_in": "r²SCAN", "starting_structure": "a measured one from the Crystallography Open Database"}, "ground_state": {"method": "r²SCAN", "program": "dft", "energy_above_hull_meV_per_atom": 0, "magnetic_order": "none"}, "notes_on_the_results": {"notes": ["Where the asymmetry is near 1, Vzz's sign and axis say little."]}, "run_times": {"this_property": ["r²SCAN single point with electric field gradients (16 atoms, 160 k-points): 21 s on 4 vCPUs (AMD EPYC)."]}}